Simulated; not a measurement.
{"formula": "TaRh2Cu", "space_group": "Fm-3m", "property": "plasma frequency and Fermi velocity", "method": {"name": "r²SCAN", "program": "The DFT code and BoltzTraP2 26.3.1", "known_error": "In our tests on 28 metals, its plasma frequencies missed the measured ones by 13% in the median and were mostly too high, most of all in the magnets Fe and FeSn, at 1.7 and 2.6 times the measured."}, "notes": ["BoltzTraP2 interpolated the bands from 286 irreducible k-points. The sums over the Fermi surface are at 300 K, without spin–orbit coupling. The plasma frequency is Drude's, unscreened. All electrons are taken to have one mean free path λ, which isn't calculated. Correlations that make electrons heavier are left out."], "values": {"plasma_frequency_eV": 3.52, "rms_fermi_velocity_1e5_m_per_s": 5.25, "resistivity_times_mean_free_path_1e-16_ohm_m2": 23.0}, "structure": {"cell": {"a": 6.095}, "sites": [["Ta", "4a", 0, 0, 0], ["Rh", "8c", 0.25, 0.25, 0.25], ["Cu", "4b", 0.5, 0.5, 0.5]], "relaxed_in": "r²SCAN", "starting_structure": "a calculated one from the Open Quantum Materials Database"}, "ground_state": {"method": "r²SCAN", "program": "dft", "energy_above_hull_meV_per_atom": 0, "magnetic_order": "none"}, "notes_on_the_results": {"notes": ["On their own k-mesh, these sums have 0.24 states per eV and atom at the Fermi level."]}, "run_times": {"this_property": ["r²SCAN single point with band energies, 5 runs (4 atoms, 9×9×9 k-mesh): from 3 s (bands at 56 k-points) to 9 s (bands at 320 k-points) on 4 vCPUs, summing to 35 s.", "BoltzTraP2, band interpolation and Boltzmann transport, 3 runs (4 atoms, 2 bands): from 9 s (56 irreducible k-points) to 9 s (286 irreducible k-points) on 4 vCPUs (Intel Xeon), summing to 27 s.", "Together these used 4.1 vCPU-minutes."]}}